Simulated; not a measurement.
{"series": "The hops that limit the travel of guests between the sites in bcc Nb", "what_changes": "the guest", "about": "These values are gathered from the members' own records, and the series may have further members that aren't given here. A pair of members is compared in the methods that have both. The methods disagree on it if two put it in opposite orders, each by more than any stated margin, and it's otherwise too close to tell if one is within that margin. Signs are counted likewise. A percentage is null where the mean size is within the margin. Agreement between methods doesn't show that they're right.", "quantities": [{"quantity": "the migration volume, in Å³", "methods_and_checks": ["Plane-wave PAW DFT, from supercells' stresses, with each method on its own lattice. This kind missed its check against measurements. The main methods missed five measured migration volumes, all small and four of them in metals, by 93% of their mean size on average, and one in its sign. PBEsol came within 15% on average of ten activation volumes of diffusion in Cu, Ag, Au and Al, but those are mostly the vacancy's formation. Five interstitials' anisotropies at rest in bcc metals came within 4% on average, though four were measured only as one range. No compound or saddle's anisotropy was checked. The k-mesh suits the barrier and the migration volume, in which its error mostly cancels, but is coarse for each state's own relaxation volume and dipole. "], "members": [{"member": "an interstitial B", "PBEsol": 0.3, "r²SCAN": 0.3, "RPBE": 0.3}, {"member": "an interstitial C", "PBEsol": 0.8, "r²SCAN": 0.9, "RPBE": 1.1}, {"member": "an interstitial F", "PBEsol": 1.7, "r²SCAN": 2.2, "RPBE": 1.9}, {"member": "an interstitial H", "PBEsol": 0.1, "r²SCAN": 0.0, "RPBE": 0.1}, {"member": "an interstitial He", "PBEsol": 0.4, "r²SCAN": 0.3, "RPBE": 0.4}, {"member": "an interstitial N", "PBEsol": 2.2, "r²SCAN": 2.4, "RPBE": 2.7}, {"member": "an interstitial O", "PBEsol": 2.8, "r²SCAN": 3.1, "RPBE": 3.2}], "agreement": {"margin": 0.7, "all methods": {"on_each_member's_sign": {"agree": 4, "disagree": 0, "too_close_to_tell": 3}, "on_each_pair's_order": {"agree": 13, "disagree": 0, "too_close_to_tell": 8}}, "r²SCAN against PBEsol": {"on_each_member's_sign": {"agree": 4, "disagree": 0, "too_close_to_tell": 3}, "on_each_pair's_order": {"agree": 13, "disagree": 0, "too_close_to_tell": 8}, "mean_difference": 0.129, "mean_absolute_difference_as_percent_of_the_mean_size": 15.7, "mean_absolute_difference_in_changes_between_members_as_percent_of_their_mean_size": 21.2}, "RPBE against PBEsol": {"on_each_member's_sign": {"agree": 4, "disagree": 0, "too_close_to_tell": 3}, "on_each_pair's_order": {"agree": 13, "disagree": 0, "too_close_to_tell": 8}, "mean_difference": 0.2, "mean_absolute_difference_as_percent_of_the_mean_size": 16.9, "mean_absolute_difference_in_changes_between_members_as_percent_of_their_mean_size": 19.7}}}]}